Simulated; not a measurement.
{"formula": "Sn4GeS5", "space_group": "I4", "property": "refractive index and optical absorption", "method": {"name": "r²SCAN by independent particles, moved to HSE06's gap, without excitons, local fields, phonons or spin–orbit coupling", "program": "dft", "known_error": "In our tests on 54 crystals with direct gaps over 1.2 eV, it missed the refractive index measured below the gap by 3% on average, while Abbe numbers were about a quarter too high, and absorption near the edge was often only half the measured."}, "notes": ["Coordinates of k are in the reciprocal axes of the conventional cell."], "caution": "Some of these results are doubtful; see the notes after them.", "values": {"refractive_index_at_long_wavelengths": 4.69, "electronic_permittivity": 22.0, "refractive_index_at_589_nm": 4.81, "refractive_index_at_589_nm_by_polarisation": {"across c": 4.97, "along c": 4.5}, "birefringence_at_long_wavelengths": 0.505, "birefringence_at_589_nm": 0.469, "abbe_number": null, "onset_of_direct_absorption_at_1_per_μm_eV": 0.73, "onset_above_band_gap_eV": 0.03, "onset_of_direct_absorption_at_10_per_μm_eV": 1.05, "direct_absorption_at_589_nm_per_μm": 46, "efficiency_of_an_ideal_solar_cell_0.5_μm_thick_by_direct_absorption_percent": 23.0}, "structure": {"cell": {"a": 9.12, "c": 5.817}, "sites": [["Sn", "8c", 0.1066, 0.2988, 0], ["Ge", "2a", 0, 0, 0.4872], ["S", "2a", 0, 0, 0.0646], ["S", "8c", 0.104, 0.2838, 0.5368]], "relaxed_in": "r²SCAN", "starting_structure": "a calculated one from the Alexandria database"}, "ground_state": {"method": "r²SCAN", "program": "dft", "energy_above_hull_meV_per_atom": 113, "magnetic_order": "none"}, "notes_on_the_results": {"notes": ["Every transition is moved up by 0.11 eV, which makes the least direct gap 0.73 eV, as in HSE06. The band gap in HSE06 is 0.70 eV, and without phonons nothing is absorbed between the two.", "The transition across r²SCAN's least direct gap, at a point near k = (0.45, 0.03, 0.45), is allowed: its Kane energy 2|p|²/m is 1.74 eV, as a mean over polarisations (1.9 across c and 1.5 along c).", "Up to 8 eV, the mean ε₂, smoothed, has a peak of 28 at 2.7 eV.", "Light of 589 nm lies above the direct gap, so the index there is the real part of a complex one, which we haven't tested and which can change fast with the wavelength. The mean index doesn't rise from 656 nm to 486, where it is 5.01 and 4.66, so it has no Abbe number.", "Sunlight (AM1.5G) offers 60.7 mA/cm² above the band gap of 0.70 eV, of which a film 500 nm thick on a mirror, with no reflection at its front, absorbs 58.9. With only the radiative loss of a perfect absorber with that gap, a film's efficiency would be 23.0%.", "Spin–orbit coupling, which is left out, narrows the least direct gap by 0.09 eV, and may move the onsets by as much.", "The onsets share the error of HSE06's gap. In our tests on 27 semiconductors to which it gave under 1 eV, HSE06 missed the measured gap by 0.2 eV on average.", "The remaining notes are on the crystal's structure and ground state.", "At its size, the gap in r²SCAN is typically 20 to 40% too narrow, by our tests, and can be under half the real one."]}, "run_times": {"this_property": ["HSE06 single point with band energies (10 atoms, 81 k-points, bands at 6 k-points): 46 s on 16 vCPUs (AMD EPYC).", "r²SCAN single point with independent-particle optics, 2 runs (10 atoms, 160 k-points): 22 s (1 k-point for the optics, 16 empty bands) and 6.4 min (45 empty bands) on 4 vCPUs (AMD EPYC).", "Together these used 39 vCPU-minutes."]}}